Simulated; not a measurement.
{"formula": "V4Mn3Fe", "space_group": "Pmmm", "property": "plasma frequency and Fermi velocity", "method": {"name": "r²SCAN", "program": "The DFT code and BoltzTraP2 26.3.1", "known_error": "In our tests on 28 metals, its plasma frequencies missed the measured ones by 13% in the median and were mostly too high, most of all in the magnets Fe and FeSn, at 1.7 and 2.6 times the measured."}, "notes": ["BoltzTraP2 interpolated the bands from 336 irreducible k-points. The sums over the Fermi surface are at 300 K, without spin–orbit coupling. The plasma frequency is Drude's, unscreened. All electrons are taken to have one mean free path λ, which isn't calculated. Correlations that make electrons heavier are left out.", "These are the figures of the magnetic order that is given, and can change much with that order.", "The remaining notes are on the crystal's structure and ground state.", "r²SCAN puts the magnetic metals Cr, Fe and Co too low in energy beside many of their compounds, so one that has been made can seem unstable, most of all where that element is among its competing phases.", "r²SCAN can give a metal moments that are too large, or that the real one lacks, and can choose the wrong order.", "r²SCAN's large moments on V made several metals' volumes over 5% too large in our tests."], "values": {"plasma_frequency_eV": 4.49, "rms_fermi_velocity_1e5_m_per_s": 4.07, "resistivity_times_mean_free_path_1e-16_ohm_m2": 11.7, "lowest_plasma_frequency_eV": 4.29, "highest_plasma_frequency_eV": 4.69, "resistivity_times_mean_free_path_along_best_axis_1e-16_ohm_m2": 11.4, "resistivity_times_mean_free_path_along_worst_axis_1e-16_ohm_m2": 12.3, "spin_polarisation_of_current_percent": 71}, "structure": {"cell": {"a": 2.978, "b": 4.224, "c": 8.458}, "sites": [["V", "1a", 0, 0, 0], ["V", "1c", 0, 0, 0.5], ["V", "2r", 0, 0.5, 0.2535], ["Mn", "1f", 0.5, 0.5, 0], ["Mn", "2s", 0.5, 0, 0.2495], ["Fe", "1h", 0.5, 0.5, 0.5]], "relaxed_in": "r²SCAN", "starting_structure": "a calculated one from the Alexandria database"}, "ground_state": {"method": "r²SCAN", "program": "dft", "energy_above_hull_meV_per_atom": 5, "magnetic_order": "ferrimagnetic"}, "notes_on_the_results": {"notes": ["The plasma frequency is 4.69 eV along b, 4.48 along c and 4.29 along a, with a root mean square of 4.49.", "The resistivity times λ is 11.4 × 10⁻¹⁶ Ω m² along b, 11.5 along a and 12.3 along c, with a harmonic mean of 11.7.", "The mean plasma frequency is 4.15 eV for the majority spin and 1.70 eV for the minority spin, which add in squares. In these sums the two spins have 0.30 and 0.32 states per eV and atom, with root-mean-square velocities of 5.38 and 2.16 × 10⁵ m/s. With one relaxation time, the current's spin polarisation is 71%, in favour of the majority spin."]}, "run_times": {"this_property": ["r²SCAN single point with band energies, 3 runs (8 atoms, 840 k-points, spin-polarised): from 17 s (bands at 130 k-points) to 31 s (bands at 320 k-points) on 16 vCPUs (AMD EPYC), summing to 68 s.", "BoltzTraP2, band interpolation and Boltzmann transport, 2 runs (8 atoms, 18 bands): 13 s (130 irreducible k-points) and 17 s (336 irreducible k-points) on 4 vCPUs (Intel Xeon).", "Together these used 20 vCPU-minutes."]}}